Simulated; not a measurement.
{"formula": "Cu6ZnGa3", "space_group": "P2_1/m", "property": "plasma frequency and Fermi velocity", "method": {"name": "r²SCAN", "program": "The DFT code and BoltzTraP2 26.3.1", "known_error": "In our tests on 28 metals, its plasma frequencies missed the measured ones by 13% in the median and were mostly too high, most of all in the magnets Fe and FeSn, at 1.7 and 2.6 times the measured."}, "notes": ["BoltzTraP2 interpolated the bands from 12782 irreducible k-points. The sums over the Fermi surface are at 300 K, without spin–orbit coupling. The plasma frequency is Drude's, unscreened. All electrons are taken to have one mean free path λ, which isn't calculated. Correlations that make electrons heavier are left out."], "structure": {"cell": {"a": 7.017, "b": 4.194, "c": 9.15, "beta": 110.35}, "sites": [["Cu", "2e", -0.0009, 0.25, 0.33], ["Cu", "2e", 0.1964, 0.25, 0.1328], ["Cu", "2e", 0.3947, 0.25, 0.9304], ["Cu", "2e", 0.6014, 0.25, 0.731], ["Cu", "2e", 0.7935, 0.25, 0.5322], ["Cu", "2e", 0.9962, 0.25, 0.8298], ["Zn", "2e", 0.3896, 0.25, 0.4293], ["Ga", "2e", 0.1817, 0.25, 0.6282], ["Ga", "2e", 0.5843, 0.25, 0.226], ["Ga", "2e", 0.8063, 0.25, 0.0272]], "relaxed_in": "r²SCAN", "starting_structure": "a calculated one from the Alexandria database"}, "values": {"plasma_frequency_eV": 7.44, "rms_fermi_velocity_1e5_m_per_s": 10.3, "resistivity_times_mean_free_path_1e-16_ohm_m2": 9.41, "lowest_plasma_frequency_eV": 6.95, "highest_plasma_frequency_eV": 8.01, "resistivity_times_mean_free_path_along_best_axis_1e-16_ohm_m2": 8.29, "resistivity_times_mean_free_path_along_worst_axis_1e-16_ohm_m2": 10.4}, "ground_state": {"method": "r²SCAN", "program": "dft", "energy_above_hull_meV_per_atom": 30, "magnetic_order": "none"}, "notes_on_the_results": {"notes": ["The plasma frequency is 8.01 eV along b, 7.32 at 20° from [10−1] and 6.95 at 4° from [101], with a root mean square of 7.44. On their own k-mesh, these sums have 0.25 states per eV and atom at the Fermi level.", "The resistivity times λ is 8.29 × 10⁻¹⁶ Ω m² along b, 9.82 at 13° from a and 10.4 at 13° from the normal to the ab plane, with a harmonic mean of 9.41."]}, "run_times": {"this_property": ["r²SCAN single point with band energies, 42 runs (20 atoms, 192 k-points): from 32 s (bands at 216 k-points) to 2.5 min (bands at 581 k-points) on 16 vCPUs, summing to 55 min.", "BoltzTraP2, band interpolation and Boltzmann transport, 4 runs (20 atoms, 9 bands): from 8 s (88 irreducible k-points) to 24 s (1,634 irreducible k-points) on 4 vCPUs (AMD EPYC), summing to 59 s.", "BoltzTraP2, band interpolation and Boltzmann transport, 2 runs (20 atoms, 9 bands): 60 s (4,512 irreducible k-points) and 9.0 min (12,782 irreducible k-points) on 32 vCPUs.", "Together these used 20 vCPU-hours."]}}